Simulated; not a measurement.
{"film": "amorphous Ga–Zn oxide (Ga:Zn = 1:1)", "defect": "one added H", "method": "Plane-wave PAW DFT in VASP 6.6.1, with the potentials In_d, Ga_d_GW, Zn, O and H, at 450 eV, in a periodic amorphous cell of about 72 metal atoms, made self-consistent at the one k-point (¼, ¼, ¼). Each run begins with a rough one in PBEsol, which in a charged cell gives a BRMIX warning, as it starts from neutral atoms. Every run is a single point at a structure that r²SCAN relaxed in our DFT code, in a cell that a learned potential had quenched. A defect's structure is a minimum from a search about one site. It needn't be the lowest there, nor its charge the stable one. The cell has one defect for about 100 O, and a uniform background cancels any charge. Its O are matched to the perfect film's by the least movement, which also names any vacant site, and a distance from the defect is from the nearest of that site and its H. r²SCAN and LAK are meta-GGAs, and HSE06 is a screened hybrid. A shift is a core electron's binding energy, as XPS sees it, less its element's mean in the perfect cell. An initial-state shift has no hole, and is that of the depth of r²SCAN's 1s level, for the metals too. A shift with the hole comes from the cost in total energy of taking an electron from one atom's O 1s, In 3d, Ga 2p or Zn 2p shell and out of the cell, while the valence electrons relax, without spin, and the atoms and the other core electrons are held. That cost less the 1s level's depth is set against its mean over eight O, or two atoms of that metal, drawn at random from the perfect cell, and the difference is added to the initial-state shift. A defect's cell is aligned with the perfect one on the levels of the half of the atoms that lie furthest from the defect. The atoms described are any hydroxyl's O, the nearest metal to any H on metal and, where electrons are trapped, the nearby metal or pair of metals whose spheres gain most s electrons in r²SCAN. Beside an H, those must also match the metals that hold the electrons in our DFT code. If that leaves no O or no metal, the most changed one is added, which is that within 4 Å whose 1s level the defect moves most, up or down. In, Ga and Zn count as bonded to O within 2.65, 2.35 and 2.5 Å, and to H within 2.45, 2.2 and 2.25, and H to O within 1.3.", "film's_making": "The film is modelled by 8 cubic, periodic and stoichiometric cells of 162 atoms, with no surface and no hydrogen of their own. A learned potential cooled each from a melt, at 10 K/ps from 1,900 to 700 K, at no pressure. r²SCAN relaxed the cells to zero pressure, though a cube keeps a shear stress of about 1 GPa, and aged them: it put a vacancy (neutral, and +2) or a proton at each O, or a hydride beside each metal atom, relaxed, undid that and relaxed again, and kept any form that was over 0.04 eV lower with no O–O or metal–metal bond. A wider search can still find lower ones. A sputtered or ALD film isn't made so, and its structure may differ.", "known_errors": "An initial-state shift can have the wrong sign beside a defect: in our first 450 or so defects, r²SCAN's hole added 0.4 to 1.0 eV at a hydroxyl, and took 0.3 to 1.0 eV from a metal with trapped electrons, 0.2 ± 0.1 from a hydride's metal and 0.1 ± 0.2 from an O beside a vacancy. Beside a charged defect that was alone, with no free carriers, the shifts would be roughly 0.2 eV higher for each positive charge and lower for each negative one, which can be 100% of them, and that isn't added. The few drawn atoms leave the zero of the shifts with a hole unsure by about 0.04 eV, or 8% of a shift of 0.5 eV. In five defects' cells, a cutoff of 600 eV or four k-points moved r²SCAN's shifts by at most 0.01 eV, or 2% of their mean size. Between gases, such shifts were within about 5% of those of PySCF with all electrons, though each metal had only two or three gases. No larger cell was tried, and no second code has repeated a film.", "lab_check": "Against hydroxyls' measured O 1s shifts in eight crystalline hydroxides and oxyhydroxides, r²SCAN's were 14% (0.16 eV) off on average, mostly too small, which passes our bar of 25%. LAK's and HSE06's were 12% off. In amorphous InGaZnO₄, ZnGa₂O₄ and ZnAl₂O₄, seven separations of O 1s from a metal's line, less the same in that metal's own oxide, were 92% (0.23 eV) off in r²SCAN, which misses that bar, though the sources themselves scatter by 0.1 to 0.3 eV. The shifts of metal–metal bonds in GaSe and InSe had the right sign and were 33% too small, but are too few for a test. No shift at a vacancy or a hydride was checked.", "series": "XPS shifts: added H atoms in amorphous Ga–Zn oxide (Ga:Zn = 1:1)", "cell": {"name": "cell 6, site 89", "atoms_with_no_defect": "Ga36 Zn36 O90", "side_Å": 12.66, "film's_density_g/cm³": 5.17}, "charge": "−1", "hydrogen_is": "H on metal", "atoms_within_4_Å_of_the_defect_or_described_below,_by_their_numbers_in_this_cell,_xyz_in_Å": "H 162: 0.00 0.00 0.00; Zn 45: -0.66 -1.37 -0.65; Zn 70: 1.14 1.40 -0.23; O 121: -0.04 2.59 0.68; O 93: -2.48 -0.44 -1.02; O 83: 2.72 0.03 0.22; O 104: 1.32 -1.93 -1.50; O 102: 1.59 0.91 -2.18; O 89: -0.72 -2.56 1.05; O 148: 1.09 -0.73 2.73; Ga 29: 2.54 -0.58 -1.58; Ga 13: -0.60 -1.56 2.57; Ga 22: 2.46 -1.20 1.54; O 106: -1.14 2.10 -2.06; Ga 7: -2.59 1.39 -1.16; O 117: -1.86 -0.30 2.87; Ga 8: 0.15 1.38 -3.20; O 144: -2.89 1.87 0.60; O 79: -1.09 -2.61 -2.12; Zn 65: 0.23 2.78 2.55; O 129: 2.21 -2.97 1.04; Zn 69: -3.44 0.40 1.79; O 127: 2.62 2.96 -0.35; Zn 41: -0.11 -1.84 -3.53", "about_this_form": ["This form came from a search for H on metal, which usually isn't the lowest at this charge: in r²SCAN a hydroxyl beside a metal–metal bond is often lower."], "atoms": [{"line": "O 1s of atom 93", "is": "the most changed O within 4 Å", "neighbours_(and_how_many_O_each_metal_has)": "Ga at 1.83 Å (4 O), Ga at 1.84 Å (4 O), Zn at 2.08 Å (4 O)", "from_the_defect_Å": 2.72, "in_the_perfect_film": "Ga at 1.87 Å (4 O), Ga at 1.88 Å (4 O), Zn at 1.99 Å (4 O)", "moved_from_there_Å": 0.19, "initial-state_shift_in_r²SCAN_eV": -0.6, "of_which_the_change_from_the_perfect_film_eV": -0.62, "shift_with_the_hole_eV": {"r²SCAN": -0.59, "LAK": -0.6, "HSE06": -0.62}}, {"line": "Zn 2p of atom 45", "is": "the nearest metal to an H on metal", "neighbours": "O at 1.97, 2.07, 2.08 and 2.22 Å; H at 1.65 Å; nearest metal Zn at 2.97 Å", "from_the_defect_Å": 1.65, "in_the_perfect_film": "O at 1.92, 1.99, 1.99 and 2.03 Å; nearest metal Zn at 2.98 Å", "moved_from_there_Å": 0.33, "initial-state_shift_in_r²SCAN_eV": -0.21, "of_which_the_change_from_the_perfect_film_eV": -0.4, "shift_with_the_hole_eV": {"r²SCAN": -0.55, "LAK": -0.57, "HSE06": -0.63}}], "other_atoms_within_4_Å": {"columns": "the atom (and its neighbours), its distance from the defect in Å, its initial-state shift in r²SCAN, and the change in that from the perfect film, in eV", "rows": ["Zn 70 (4 O and 1 H, was 4 O) 1.82 -0.12 -0.19", "O 121 (GaZn2) 2.68 -0.71 -0.37", "O 83 (Ga2Zn) 2.73 -0.08 -0.26", "O 104 (Ga2Zn2, was Ga2Zn) 2.78 -0.53 -0.46", "O 102 (Ga2Zn) 2.84 -0.18 -0.29", "O 89 (Ga2Zn) 2.86 0.05 -0.36", "O 148 (Ga3) 3.03 0.45 -0.05", "Ga 29 (4 O) 3.05 -0.29 -0.27", "Ga 13 (4 O) 3.06 0.14 -0.08", "Ga 22 (4 O) 3.14 0.14 -0.08", "O 106 (Ga2Zn) 3.15 -0.30 -0.04", "Ga 7 (4 O) 3.16 -0.61 -0.17", "O 117 (GaZn3) 3.43 -0.31 -0.03", "Ga 8 (4 O) 3.49 0.03 -0.08", "O 144 (Ga2Zn) 3.49 -0.56 -0.04", "O 79 (GaZn2) 3.54 -0.89 -0.15", "Zn 65 (4 O) 3.78 -0.12 -0.03", "O 129 (Ga2Zn) 3.84 -0.27 -0.13", "Zn 69 (5 O) 3.90 -0.20 0.03", "O 127 (Zn4) 3.97 0.17 -0.27", "Zn 41 (5 O, was 4 O) 3.98 -0.12 -0.05"]}, "initial-state_shifts_in_r²SCAN_of_the_cell's_90_O": {"mean_change_from_the_perfect_film_of_the_13_within_4_Å_eV": -0.24, "greatest_eV": {"here": 0.98, "at_the_same_sites_in_the_perfect_film": 1.06}, "number_over_+0.8_eV": {"here": 1, "at_the_same_sites_in_the_perfect_film": 1}}, "rough_addition_to_the_shifts_beside_the_defect_if_it_were_alone,_with_no_background_or_free_carriers,_as_a_point_charge_in_the_film's_calculated_static_permittivity_eV": -0.24, "mean_seconds_for_one_hole_on_16_vCPUs,_with_the_last_two_starting_from_r²SCAN's_orbitals": {"the start in PBEsol": 238, "r²SCAN": 276, "LAK": 290, "HSE06": 2512}, "run_times": ["r²SCAN ground state, with core levels and field gradients, in VASP, 2 runs (162 to 163 atoms): 400 to 529 s each on 16 vCPUs (AMD EPYC, Intel Xeon).", "single points with a core hole in r²SCAN, then LAK, then HSE06, in VASP, 2 runs (163 atoms): 3,253 to 3,380 s each on 16 vCPUs (AMD EPYC).", "LAK ground state, with core levels and field gradients, in VASP (163 atoms): 696 s on 16 vCPUs (Intel Xeon).", "HSE06 ground state, with core levels and field gradients, in VASP (163 atoms): 2,854 s on 16 vCPUs (Intel Xeon)."]}